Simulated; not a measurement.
{"formula": "C6H18N2O6P2", "space_group": "P2_1/c", "property": "orbital make-up of the electronic states", "method": {"name": "r²SCAN+rVV10, with Löwdin's projections of the states", "program": "our DFT code", "known_error": "In our tests on 61 crystals, our DFT code and VASP agreed within 0.05 eV on a centre and 1 point on a share nine times in ten, but another choice of orbitals often changes a share by 10 to 60% of itself, and typically moves a centre by 0.1 eV, or by 0.3 for an early metal's d and 0.7 for a metal's p."}, "notes": ["Our DFT code projects the states on free atoms' orbitals, made orthogonal by Löwdin's method, and our own script averages over energy, so counts and shares are approximate.", "A shell's centre is the mean energy of the middle 80% of its filled states, over all its element's atoms, and its marks are the means around their 10% and 90% points. Its count includes its share of the bonds, so a formally empty shell has one too.", "Energies are from the valence-band top, and states are counted down to −12 eV. A shell may have gaps between its marks, so its centre is a mean and needn't be a level. Weight in a distant band can pull a mark far out, and the centre too.", "The shares of the highest filled and the lowest empty state are means over any states that are degenerate with them. Those within 0.3 eV can differ, since a flatter band nearby can outweigh that state.", "The remaining notes are on the crystal's structure and ground state.", "In a crystal of molecules, the gap in r²SCAN+rVV10 was typically 35 to 45% narrower than by G₀W₀ in our tests."], "caution": "Some of these results are doubtful; see the notes after them.", "structure": {"cell": {"a": 6.909, "b": 10.386, "c": 8.485, "beta": 115.41}, "sites": [["C", "4e", 0.0694, 0.051, 0.0624], ["C", "4e", 0.1556, 0.5581, 0.2697], ["C", "4e", 0.2258, 0.1224, 0.3659], ["H", "4e", 0.0156, 0.148, 0.0134], ["H", "4e", 0.1085, 0.558, 0.7801], ["H", "4e", 0.1317, 0.5761, 0.1357], ["H", "4e", 0.1906, 0.2222, 0.3252], ["H", "4e", 0.2367, 0.04, 0.0877], ["H", "4e", 0.2215, 0.1081, 0.4914], ["H", "4e", 0.2502, 0.0299, 0.8158], ["H", "4e", 0.382, 0.0957, 0.374], ["H", "4e", 0.4532, 0.7293, 0.7331], ["P", "4e", 0.3123, 0.6919, 0.4058], ["O", "4e", 0.1684, 0.6922, 0.8735], ["O", "4e", 0.418, 0.6435, 0.5914], ["O", "4e", 0.4902, 0.7101, 0.3402], ["N", "4e", 0.0619, 0.0378, 0.2348]], "relaxed_in": "r²SCAN+rVV10", "starting_structure": "a measured one from the Crystallography Open Database"}, "values": {"filled_shells": {"C 2p": {"electrons_per_atom": 3.1, "centre_eV": -4.59, "lower_mark_eV": -7.9, "upper_mark_eV": -2.1}, "H 1s": {"electrons_per_atom": 0.6, "centre_eV": -5.26, "lower_mark_eV": -10.2, "upper_mark_eV": -2.8}, "P 3p": {"electrons_per_atom": 1.3, "centre_eV": -4.7, "lower_mark_eV": -8.4, "upper_mark_eV": -2.4}, "O 2p": {"electrons_per_atom": 5.0, "centre_eV": -2.19, "lower_mark_eV": -6.4, "upper_mark_eV": -0.3}, "N 2p": {"electrons_per_atom": 3.2, "centre_eV": -6.3, "lower_mark_eV": -10.7, "upper_mark_eV": -2.6}}, "shares_within_0.3_eV_of_the_valence_band_top_percent": {"O 2p": 87, "C 2p": 6, "N 2p": 3, "H 1s": 1, "P 3p": 1, "the rest": 3}, "shares_within_0.3_eV_of_the_conduction_band_bottom_percent": {"H 1s": 38, "C 2p": 14, "P 3p": 4, "O 2p": 2, "N 2p": 1, "the rest": 41}, "shares_of_the_highest_filled_state_percent": {"O 2p": 87, "C 2p": 6, "N 2p": 3, "H 1s": 1, "the rest": 2}, "shares_of_the_lowest_empty_state_percent": {"H 1s": 44, "C 2p": 8, "P 3p": 3, "N 2p": 1, "O 2p": 1, "the rest": 43}}, "ground_state": {"method": "r²SCAN+rVV10", "program": "our DFT code", "energy_above_hull_meV_per_atom": 126, "magnetic_order": "none"}, "notes_on_the_results": {"notes": ["What a shell has below the lowest energy that is counted, as in the 2s bands of N, O and F, is left out, so its count can be short. That limit may run through a band here, so the marks and centres of H 1s and N 2p may depend on it.", "The rest of the states lies in shells that aren't named, such as most elements' outer s, or in no orbital, as between the atoms. At the conduction-band bottom it is so large that the named shells are a poor description.", "The remaining notes are on the crystal's structure and ground state.", "Another structure of this formula, a measured one (COD 2103560) in space group P2_1/c too, made of separate C₂H₆P₂O₆ and C₄H₁₂N₂ groups, lies 37 meV per atom below the crystal."]}, "run_times": {"this_property": ["Our DFT code, r²SCAN+rVV10 single point with density of states (68 atoms, 48 k-points, 432-point k-mesh for the density of states): 1.9 min on 16 vCPUs (AMD EPYC)."]}}